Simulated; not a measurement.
{"formula": "PbSn3Cl8", "space_group": "Pm-3m", "property": "spin–orbit splittings at the band edges", "method": {"name": "r²SCAN with spin–orbit coupling", "program": "dft", "known_error": "In our tests on 11 semiconductors with no atom heavier than tellurium, r²SCAN's split-off energies were typically 5% under the measured ones (in Carrier and Wei, arXiv:cond-mat/0403409), while its gaps are usually too narrow, and its spin splittings have had only one test against measurement (Sakano et al., arXiv:1205.3005)."}, "notes": ["The bands, and so the gap, were made self-consistent with spin–orbit coupling, with no atom moved.", "The crystal has an inversion, which with time reversal keeps every level twofold, so no band's spins are split.", "The ground state's gap with the coupling is from another run, whose band edges were sought in another way.", "The remaining notes are on the crystal's structure and ground state.", "Without spin–orbit coupling, the gap in r²SCAN+rVV10 of a halide of Tl or Pb is typically about 10% too narrow.", "With spin–orbit coupling a gap in r²SCAN+rVV10 is usually too narrow, so it needn't be nearer the real one than the gap without."], "caution": "The crystal's structure or ground state is in some doubt; see the notes after the results.", "values": {"r²SCAN_gap_without_the_coupling_eV": 2.97, "r²SCAN_gap_with_the_coupling_eV": 2.69, "valence_top_at": "R", "conduction_bottom_at": "Γ", "valence_spin_splitting_meV": 0, "valence_spin_splitting_coefficient_α_eV_Å": 0, "conduction_spin_splitting_meV": 0, "conduction_spin_splitting_coefficient_α_eV_Å": 0}, "structure": {"cell": {"a": 6.893}, "sites": [["Pb", "1a", 0, 0, 0], ["Sn", "3c", 0, 0.5, 0.5], ["Cl", "8g", 0.2515, 0.2515, 0.2515]], "relaxed_in": "r²SCAN+rVV10", "starting_structure": "a calculated one from the Alexandria database"}, "ground_state": {"method": "r²SCAN+rVV10", "program": "dft", "energy_above_hull_meV_per_atom": 63, "magnetic_order": "none"}, "notes_on_the_results": {"notes": ["Without the coupling, the valence edge at R has three levels within 1.0 meV. With it, the second pair of levels there lies under 1 meV lower than the first, and the third 2.1 meV lower. The closest fit to one threefold level has a split-off energy of 2.1 meV. That doesn't count as a value, since unrelated levels can fit so small an energy by chance.", "Without the coupling, the conduction edge isn't a threefold level that lies clear of the other bands, so it gets no split-off energy.", "The remaining notes are on the crystal's structure and ground state.", "The crystal's relaxation began in space group R-3m with 12 atoms in the primitive cell, and ended within 0.03 Å of the higher symmetry of space group Pm-3m.", "The crystal's strongest bonds, judged by their lengths, formed layers before its relaxation, and now form a three-dimensional network."]}, "run_times": {"this_property": ["r²SCAN single point, 2 runs (12 atoms): 10 s (32 k-points) and 16 s (128 k-points) on 4 vCPUs (Intel Xeon).", "r²SCAN single point with band energies, 3 runs (12 atoms, 32 k-points): from 19 s (bands at 21 k-points) to 25 s (bands at 42 k-points) on 4 vCPUs (Intel Xeon), summing to 63 s.", "r²SCAN+SOC single point with band energies (12 atoms, 32 k-points, with a search for the band edges over many further k-points): 18 s on 16 vCPUs (Intel Xeon).", "Together these used 11 vCPU-minutes."]}}